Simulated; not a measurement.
{"formula": "YNiGe3", "space_group": "Cmmm", "property": "phonon spectrum", "method": {"name": "harmonic phonons by finite displacements in r²SCAN", "program": "The DFT code for the forces and phonopy 4.13 for the interpolation, with our own scripts for the force constants and sums", "known_error": "In our tests on crystals that r²SCAN makes metals without moments, the entropy at 298 K was typically 2% from the measured one and at worst 13% too low (13 crystals), the highest optical frequency at Γ, without any longitudinal shift, typically 4% and at worst 14% (14), and the zone's boundary wasn't tested."}, "notes": ["The force constants are from frozen waves at 13 distinct wavevectors, on a superlattice that is at least 11 Å across.", "The k-mesh stands for a supercell 43 Å across, and not the 48 or more that we aim at in a metal, to keep within our limits on one calculation's memory and time.", "The electrons are smeared by 0.15 eV, which weakens any anomaly that comes from the Fermi surface.", "The sums over the modes are given whether or not the crystal survives to each temperature, and leave out anharmonicity, thermal expansion and the electrons' part.", "The k-points can move a metal's low modes far: in our tests a denser mesh raised one by half in one metal, and made a large imaginary one real in another.", "An instability that the Fermi surface causes between the calculated wavevectors could be missed, as could a weak one to a uniform strain.", "The Debye temperature is that of a Debye spectrum with the same mean frequency, and can lie far from the usual one, which rests on the sound waves.", "The dispersion's lines are in the reciprocal axes of the conventional cell, and run from Γ up to the wave that doubles the primitive cell. A point with * is interpolated, which is least sure for the lowest branches, and can make a real mode imaginary.", "Wavevectors q are in the reciprocal axes of the conventional cell. After ≡ comes the shortest equivalent one."], "values": {"has_imaginary_modes": false, "highest_frequency_cm-1": 310, "optical_frequencies_at_gamma_cm-1": [31, 50, 56, 65, 65, 84, 88, 88, 88, 128, 131, 145, 152, 159, 166, 173, 174, 180, 228, 265, 266, 269, 271, 275, 276, 287, 310], "frequencies_at_zone_boundary_cm-1": {"q = (1, 0, 0) ≡ (0, 1, 0)": [34, 35, 43, 48, 61, 64, 67, 67, 68, 85, 94, 96, 98, 129, 143, 148, 152, 160, 165, 174, 218, 228, 254, 266, 266, 269, 272, 275, 302, 303], "q = (1/2, 1/2, 1/2)": [59, 73, 90, 100, 107, 108, 109, 114, 115, 120, 139, 143, 145, 148, 163, 164, 179, 184, 188, 193, 196, 199, 226, 231, 240, 242, 282, 282, 304, 307], "q = (1/2, 1/2, 0)": [79, 92, 95, 98, 106, 108, 110, 111, 111, 114, 122, 131, 139, 146, 148, 152, 153, 170, 196, 199, 205, 235, 241, 241, 266, 270, 273, 285, 297, 304], "q = (0, 0, 1/2)": [81, 96, 99, 100, 104, 106, 107, 111, 126, 128, 131, 134, 144, 149, 149, 151, 158, 163, 175, 199, 225, 232, 235, 236, 265, 275, 278, 286, 292, 306], "q = (1, 0, 1/2) ≡ (0, 1, 1/2)": [83, 97, 97, 99, 101, 105, 113, 114, 121, 123, 126, 144, 145, 147, 149, 153, 157, 162, 174, 197, 218, 232, 236, 246, 260, 275, 278, 285, 300, 301]}, "dispersion_cm-1": {"(ζ, 0, 0)": {"ζ = 0": [0, 0, 0, 31, 50, 56, 65, 65, 84, 88, 88, 89, 128, 131, 145, 152, 159, 165, 173, 174, 180, 227, 265, 266, 269, 271, 275, 276, 287, 310], "ζ = 1/2": [79, 92, 95, 99, 104, 108, 110, 111, 114, 115, 120, 131, 139, 147, 147, 152, 153, 170, 194, 202, 204, 235, 241, 241, 266, 270, 273, 285, 297, 304], "ζ = 1": [34, 35, 43, 48, 61, 64, 67, 67, 68, 85, 94, 96, 98, 129, 143, 148, 152, 160, 165, 174, 218, 228, 254, 266, 266, 269, 272, 275, 302, 303]}, "(0, ζ, 0)": {"ζ = 0": [0, 0, 0, 31, 50, 56, 65, 65, 84, 88, 88, 89, 128, 131, 145, 152, 159, 165, 173, 174, 180, 227, 265, 266, 269, 271, 275, 276, 287, 310], "ζ = 1/2": [21, 25, 36, 47, 51, 58, 64, 66, 74, 78, 94, 95, 123, 128, 144, 151, 154, 160, 165, 174, 204, 228, 264, 266, 267, 269, 271, 275, 295, 308], "ζ = 1": [34, 35, 43, 48, 61, 64, 67, 67, 68, 85, 94, 96, 98, 129, 143, 148, 152, 160, 165, 174, 218, 228, 254, 266, 266, 269, 272, 275, 302, 303]}, "(0, 0, ζ)": {"ζ = 0": [0, 0, 0, 31, 50, 56, 65, 65, 84, 88, 88, 89, 128, 131, 145, 152, 159, 165, 173, 174, 180, 227, 265, 266, 269, 271, 275, 276, 287, 310], "ζ = 1/4*": [54, 61, 78, 83, 86, 92, 93, 94, 95, 107, 116, 125, 138, 142, 143, 146, 157, 165, 170, 181, 189, 230, 252, 257, 268, 273, 277, 282, 291, 308], "ζ = 1/2": [81, 96, 99, 100, 104, 106, 107, 111, 126, 128, 131, 134, 144, 149, 149, 151, 158, 163, 175, 199, 225, 232, 235, 236, 265, 275, 278, 286, 292, 306]}}, "density_of_states": {"bin_width_cm-1": 20, "percent_of_modes": [0, 0, 1, 5, 13, 13, 8, 15, 7, 4, 3, 5, 6, 8, 6, 5]}, "mean_frequency_cm-1": 169, "mean_frequency_by_element_cm-1": {"Y": 139, "Ni": 208, "Ge": 166}, "debye_temperature_of_the_mean_frequency_K": 324, "widest_gap_cm-1": 0, "zero_point_energy_meV_per_atom": 31.4, "vibrational_free_energy_meV_per_atom": {"50 K": 31, "100 K": 27, "200 K": 9, "298 K": -21, "600 K": -155, "1000 K": -391}, "vibrational_entropy_J_per_K_mol_atoms": {"50 K": 3.1, "100 K": 11.1, "200 K": 24.3, "298 K": 33.4, "600 K": 50.2, "1000 K": 62.8}, "isochoric_heat_capacity_J_per_K_mol_atoms": {"50 K": 7.2, "100 K": 15.7, "200 K": 21.8, "298 K": 23.4, "600 K": 24.5, "1000 K": 24.8}, "isochoric_specific_heat_at_298_K_J_per_g_K": 0.32, "mean_on_site_force_constant_N_per_m": {"Y": 106, "Ni": 170, "Ge": 142}, "rms_displacement_along_one_axis_at_298_K_Å": {"Y": 0.076, "Ni": 0.076, "Ge": 0.086}, "rms_displacement_along_one_axis_at_0_K_Å": {"Y": 0.038, "Ni": 0.041, "Ge": 0.042}, "rms_displacement_by_axis_at_298_K_Å": {"Y": {"a": 0.076, "b": 0.077, "c": 0.074}, "Ni": {"a": 0.079, "b": 0.067, "c": 0.081}, "Ge": {"a": 0.088, "b": 0.068, "c": 0.098}}}, "measured": ["Measured: Debye temperature 236 K (from the heat capacity, on a single crystal)."], "structure": {"cell": {"a": 4.073, "b": 21.48, "c": 4.082}, "sites": [["Y", "4i", 0, 0.1685, 0], ["Ni", "4j", 0, 0.39, 0.5], ["Ge", "4i", 0, 0.4428, 0], ["Ge", "4j", 0, 0.0574, 0.5], ["Ge", "4j", 0, 0.2837, 0.5]], "relaxed_in": "r²SCAN", "starting_structure": "a calculated one from the Materials Project"}, "ground_state": {"method": "r²SCAN", "program": "dft", "energy_above_hull_meV_per_atom": 0, "magnetic_order": "none"}, "notes_on_the_results": {"notes": ["The zone's boundary is listed only where a wave doubles the cell. The softest mode there has 85% of its kinetic energy on Ge and 13% on Y, and moves the atoms mostly along c. Ge moves furthest.", "The spectrum has no gap wider than 6 cm⁻¹."]}, "run_times": {"this_property": ["r²SCAN single point (10 atoms, 480 k-points): 37 s on 4 vCPUs (AMD EPYC).", "r²SCAN single point, 96 runs: from 19 s (10 atoms, 480 k-points) to 6.8 min (80 atoms, 60 k-points) on 16 vCPUs, summing to 3.9 h.", "phonopy, phonon spectrum and thermal properties from given force constants (10 atoms): 2 s on 4 vCPUs (AMD EPYC).", "phonopy, phonon density of states from given force constants (10 atoms): 2 s on 4 vCPUs (AMD EPYC).", "phonopy, phonon dispersion from given force constants (10 atoms): 1 s on 4 vCPUs (AMD EPYC).", "Together these used 63 vCPU-hours."]}}